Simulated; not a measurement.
{"formula": "FeGeOSe", "space_group": "Pca2_1", "property": "lattice thermal conductivity", "of": {"temperature_K": 300}, "method": {"name": "harmonic phonons by finite displacements in r²SCAN+rVV10", "program": "Our DFT code for the forces and phonopy 4.13 for the interpolation, with our own scripts for the force constants and sums", "known_error": "In our tests of r²SCAN, 11 of 136 crystals with a measured structure had an imaginary mode, and in 7 crystals whose lowest mode was at 20i to 73i cm⁻¹, VASP's lay within 9 cm⁻¹ of it."}, "notes": ["Wavevectors q are in the reciprocal axes of the conventional cell.", "The remaining notes are on the crystal's structure and ground state.", "Without a U, the gap in r²SCAN+rVV10 of a compound with moments on an open d shell can be several times too narrow.", "r²SCAN+rVV10 can choose the wrong magnetic order, or give one to a crystal that really has none."], "caution": "The crystal's structure or ground state is in some doubt; see the notes after the results.", "values": {"conductivity_W_per_m_K": null}, "structure": {"cell": {"a": 5.726, "b": 8.923, "c": 5.711}, "sites": [["Fe", "4a", 0.0874, 0.049, 0], ["Ge", "4a", -0.0034, 0.6829, 0.1286], ["O", "4a", 0.0878, 0.0997, 0.6708], ["Se", "4a", 0.0656, 0.7166, 0.6871]], "relaxed_in": "r²SCAN+rVV10", "starting_structure": "a calculated one from the Open Quantum Materials Database"}, "ground_state": {"method": "r²SCAN+rVV10", "program": "our DFT code", "energy_above_hull_meV_per_atom": 224, "magnetic_order": "antiferromagnetic"}, "notes_on_the_results": {"notes": ["No conductivity was calculated, since the Boltzmann equation needs every phonon to be real.", "There are imaginary modes at 3 of the 8 wavevectors that were calculated. The lowest calculated mode is 20i cm⁻¹ at q = (1/2, 0, 0). It has 52% of its kinetic energy on Se, 25% on Ge and 18% on Fe. Se moves furthest. So the crystal would probably distort at 0 K, unless zero-point motion prevents it. Heat can make such a structure stable, which harmonic phonons can't show.", "The remaining notes are on the crystal's structure and ground state.", "The crystal's relaxation moved far from the starting structure."]}, "run_times": {"this_property": ["Our DFT code, r²SCAN+rVV10 single point, 109 runs (spin-polarised): from 57 s to 11 min (both of those: 32 atoms, 96 k-points) on 16 vCPUs, summing to 7.6 h.", "Our DFT code, PBEsol+U single point, 2 runs (32 atoms, 18 k-points, spin-polarised): 39 to 44 s each on 4 vCPUs (Intel Xeon).", "Our DFT code, PBEsol+U single point (32 atoms, 96 k-points, spin-polarised): 68 s on 16 vCPUs (Intel Xeon).", "Our DFT code, PBEsol+U search for the lowest filling of the orbitals (32 atoms, 9 k-points, spin-polarised, light settings): 76 s on 16 vCPUs (Intel Xeon).", "Our DFT code, PBEsol+U relaxation, 3 runs (32 atoms, spin-polarised): from 39 s (18 k-points, 13 steps) to 88 s (80 k-points, 8 steps) on 16 vCPUs, summing to 2.8 min.", "Our DFT code, PBEsol+U single point with band energies, 5 runs (32 atoms, 80 k-points, spin-polarised): from 34 s (bands at 34 k-points) to 97 s (bands at 32 k-points) on 16 vCPUs, summing to 4.5 min.", "Our DFT code, PBEsol+U DFPT permittivity and Born charges with their ground state, 2 runs (32 atoms, spin-polarised): 39 min (50 k-points, 6×6×6 k-mesh for the field's response in a reduced basis) and 81 min (144 k-points) on 32 vCPUs.", "phonopy, phonon spectrum and thermal properties from given force constants (16 atoms): 2 s on 4 vCPUs (AMD EPYC).", "phonopy, phonon density of states from given force constants (16 atoms): 1 s on 4 vCPUs (AMD EPYC).", "Together these used 188 vCPU-hours."]}}